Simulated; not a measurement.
{"formula": "MnNi3", "space_group": "Pmmn", "property": "Bader charges", "method": {"name": "r²SCAN, with Bader's analysis of the density", "program": "our DFT code", "known_error": "In our tests on over 100 crystals, our DFT code's and VASP's mean charges of an element differed by 0.01 e in the median, and by about 0.3 e at most, in perchlorates, where our DFT code's match a calculation with all the electrons."}, "notes": ["Sites are numbered by element in the order of the structure's list, and are given only where an element's atoms differ by 0.05 e or more.", "A Bader charge is not an oxidation state: in a salt it's usually smaller, and in an alloy it also counts how the atoms share the space.", "Our own script averages the atoms' charges, and gives any maximum of the density on a bond between two like atoms of a non-metal or metalloid to those atoms.", "Electrons between the atoms, as in an electride, count as an atom's unless the density has a maximum there.", "The remaining notes are on the crystal's structure and ground state.", "r²SCAN can give a metal moments that are too large, or that the real one lacks, and can choose the wrong order."], "values": {"mean_charges_e": {"Mn": 0.68, "Ni": -0.23}, "charges_of_unlike_sites_e": {"Ni1": -0.19, "Ni2": -0.24}, "mean_basin_volumes_Å3": {"Mn": 10.2, "Ni": 11.6}}, "structure": {"origin_choice": 2, "cell": {"a": 4.087, "b": 5.049, "c": 4.361}, "sites": [["Mn", "2a", 0.25, 0.25, 0.1646], ["Ni", "2b", 0.25, 0.75, 0.1842], ["Ni", "4e", 0.25, 0.0017, 0.6666]], "relaxed_in": "r²SCAN", "starting_structure": "a calculated one from the Alexandria database"}, "ground_state": {"method": "r²SCAN", "program": "our DFT code", "energy_above_hull_meV_per_atom": 72, "magnetic_order": "ferromagnetic"}, "notes_on_the_results": {"notes": ["The remaining notes are on the crystal's structure and ground state.", "The crystal lies 72 meV per atom above another structure of this formula, a measured one (COD 1523338) in space group Pm-3m."]}, "run_times": {"this_property": ["Our DFT code, r²SCAN single point with Bader charges (8 atoms, 960 k-points, spin-polarised): 46 s on 16 vCPUs (AMD EPYC)."]}}